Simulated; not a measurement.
{"formula": "Pt", "space_group": "Fm-3m", "property": "relaxed structure and ground state", "method": {"name": "vdW-DF-cx", "program": "VASP 6.6.1", "in_general": "The crystal is relaxed with density functional theory in VASP, a plane-wave PAW code, using vdW-DF-cx, a nonlocal van der Waals functional, with spin. DFT starts from a learned potential's guess (PET-MAD or PET-OMat) where that lies near the starting structure, and from the starting structure too where the guess goes far. A few collinear magnetic orders are tried wherever a moment survives, and the relaxation keeps the starting symmetry unless such an order lowers it. All this is at 0 K, for perfectly ordered crystals, without zero-point energy, spin–orbit coupling or a Hubbard U. VASP gives the energies, forces and stresses, and our own optimiser moves the atoms and the cell, with the stress corrected for the finite cutoff."}, "values": {"volume_Å3_per_atom": 15.14, "density_g_per_cm3": 21.39, "formation_energy_eV_per_atom": 0.0, "band_gap_eV": 0.0, "magnetic_order": "none"}, "structure": {"cell": {"a": 3.927}, "sites": [["Pt", "4a", 0, 0, 0]], "relaxed_in": "vdW-DF-cx", "starting_structure": "a measured one from the Crystallography Open Database", "before_relaxation": {"space_group": "Fm-3m", "cell": {"a": 3.922}, "sites": [["Pt", "4a", 0, 0, 0]]}}, "measured": ["Measured at an unlisted temperature: a = 3.922 Å (Ochi et al., Inorganic Chemistry, 2013; COD 4334349). The relaxed volume is 0.4% larger."], "notes_on_the_results": {"notes": ["Relaxed Pt: space group Fm-3m, 1 atom in the primitive cell, 15.14 Å³ per atom, 21.39 g/cm³", "Neighbours: Pt has 12 Pt at 2.78 Å [cuboctahedron].", "Formation energy: 0.000 eV per atom, from fcc Pt (space group Fm-3m).", "Magnetism: no moments. No lower state came from starting with parallel or opposed spins. The first, coarse run had moments, which died in the relaxation.", "Band gap (vdW-DF-cx): none, so it is a metal. The density of states at the Fermi level, averaged over about 0.1 eV, is 1.95 per eV per atom."]}, "run_times": {"this_calculation": ["VASP, vdW-DF-cx single point, 5 runs (light settings): from 7 s (1 atom, 14×14×14 k-mesh) to 30 s (2 atoms, 1,372 k-points, spin-polarised) on 16 vCPUs, summing to 93 s.", "The learned potential PET-OMat, finite-difference Hessian to precondition DFT's relaxation, 3 runs (1 atom): 8 to 10 s each on 4 vCPUs (AMD EPYC), summing to 27 s.", "VASP, vdW-DF-cx relaxation, 3 runs (1 atom, 3 steps): from 38 s (19×19×19 k-mesh) to 56 s (14×14×14 k-mesh, spin-polarised) on 16 vCPUs, summing to 2.4 min.", "VASP, vdW-DF-cx single point with band energies (1 atom, 14×14×14 k-mesh, bands at 232 k-points): 17 s on 16 vCPUs (AMD EPYC).", "Together these used 69 vCPU-minutes."]}}